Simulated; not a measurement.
{"material": "Zn(0001) on ZrO₂(110) (polar orthorhombic hafnia structure)", "family": "metal films on oxides and halides", "design": {"metal": "Zn(0001)", "substrate": "o-ZrO2(110)"}, "interface": "Zn(0001) on ZrO₂(110) (polar orthorhombic hafnia structure)", "metal_structure": "hcp", "model": "A clean film on a clean face, at 0 K. It is strained to a common cell with at least six of its atoms to a layer, and never to a smaller one or a multiple of that, even where the two lattices match, so it usually meets the face at many different sites. The work of adhesion is the work to part them, or twice the metal's surface energy if that is less. The contact angle follows from it by the Young–Dupré equation.", "method": "r²SCAN+rVV10 with PAW at 450 eV, in the DFT code. The learned potential PET-MAD searched for the face's reconstruction and the film's placing, and DFT relaxed the lowest that it found, with the ceramic's lower half held and the film's outer layers rigid. There is no dipole correction. The metal's surface energy is for the film's own strain, by r²SCAN+rVV10, with its own PAW datasets and a smooth cutoff centred on 360 eV. The crystal was strained in the plane as the film is, and its planes' spacing was relaxed. A slab of eight such planes, with one cell in the plane and so no room to reconstruct, was relaxed along its normal, and counted from that crystal. Left free, its planes had moved sideways by under 0.5 Å. With no strain that method gives 0.58 J/m², against 0.58 at 450 eV in the DFT code. Each material's crystal, the ceramic's surface energy and an insulator's band edges were calculated once beforehand, and aren't among this design's timed runs. The crystals and edges are from the DFT code, and a surface energy whose method isn't given above is from the DFT code.", "check_against_measurements": {"summary": "The work of adhesion was compared with published wetting, mostly read at second hand (Harding 1970, Ogino 1973, Li 1992, Gladkikh 2015, and others). Nearly all is of liquid drops, whose works were divided by 0.78, the median ratio of the liquids' measured tensions to the calculated surface energies. On 46 pairs, changes were 0.73 J/m² off, against 0.84 for predicting none, but changes of substrate alone were no better than predicting none, and Fe, Co and Ni on silica came out about 1 J/m² too low. So the least change is supported only for a change of metal. A single contact angle, fitted to all pairs, does better, at 0.60. Pairs that reacted in the laboratory were left out, though some are allowed here, such as Ti on MgO. The angle was not scored, and the height and the barrier are unchecked. Three pairs that were found later, on Y₂O₃ and BaTiO₃, were missed by 0.4 to 0.6 J/m², and leave those figures nearly as they are. Only 16 of the listed crystals were compared, so the rest are unchecked, as are films of Sb, Bi and compounds.", "properties": {"work of adhesion": {"bar": "missed, with an error in a change of 0.73 J/m² where at most 0.45 was allowed, and 73% of signs right where 80% were needed", "least_change_taken_as_resolved": "0.8 J/m²"}}, "failed": {"a work of adhesion's change between two substrates": "an error in a change of 0.68 J/m², against a bar of 0.45 and 0.60 for predicting no change"}}, "caution": "Some of these results are doubtful; see the notes after them.", "work_of_adhesion_J_per_m2": 0.94, "work_to_part_J_per_m2": 0.94, "work_to_part_before_sides_relax_J_per_m2": 1.4, "work_to_part_by_PET_MAD_J_per_m2": 0.72, "given_back_as_sides_relax_J_per_m2": {"film": 0.25, "ceramic": 0.21}, "contact_angle_degrees": 81, "metal_surface_energy_J_per_m2": 0.81, "ceramic_surface_energy_mean_of_both_faces_J_per_m2": 1.87, "first_layer_above_highest_ceramic_atom_angstrom": 2.28, "first_layer_to_nearest_ceramic_atom": {"Zn–O": {"least_angstrom": 1.97, "mean_angstrom": 2.83, "film_atoms": 17, "film_atoms_near_the_least": 6, "near_means_within_angstrom": 0.35}, "Zn–Zr": {"least_angstrom": 2.98, "mean_angstrom": 3.28, "film_atoms": 17, "film_atoms_near_the_least": 11, "near_means_within_angstrom": 0.35}}, "in_the_top_angstrom_of_a_cell_of_the_bare_face": "4 O and 2 Zr", "area_angstrom2": 111.5, "film_principal_strains": [0.0697, 0.033], "angle_as_laid_between_film_shortest_in_plane_bond_and_face_shortest_repeat_degrees": 9.1, "k_mesh": [4, 2, 1], "electron_barrier_with_HSE06_edges_eV": 1.92, "ceramic_HSE06_gap_on_its_mesh_eV": 5.52, "barrier_range_over_the_middle_atoms_eV": 0.32, "barrier_definition": "The bulk's HSE06 conduction edge, lined up on the electrostatic potential at the slab's middle atoms, less the slab's r²SCAN+rVV10 Fermi level. The range is the span of those atoms' line-ups. That span is between single sites of a thin, relaxed slab, and isn't the mean's error. In 173 test designs the innermost atoms alone moved the mean by at most about 0.25 eV.", "bulk_HSE06_and_r2SCAN_edges_seconds_on_16_CPUs": 137, "crystals": ["ZrO₂ is indexed in Pca21, with a = 5.271 Å, b = 5.061 Å, c = 5.084 Å, as DFT relaxed it. It started from the Materials Project's entry mp-556605, which PET-MAD relaxed first."], "structure_relaxed_by_PET_MAD": {"cell_angstrom": [[-7.308, 0.0, 0.0], [0.0, -15.253, 0.0], [0.0, 0.0, 29.771]], "elements": ["O", "O", "O", "O", "O", "O", "O", "O", "O", "Zr", "Zr", "Zr", "Zr", "Zr", "Zr", "O", "O", "O", "O", "O", "O", "Zr", "Zr", "Zr", "Zr", "Zr", "Zr", "O", "O", "O", "O", "O", "O", "O", "O", "O", "O", "O", "O", "O", "O", "O", "O", "O", "O", "Zr", "Zr", "Zr", "Zr", "Zr", "Zr", "O", "O", "O", "O", "O", "O", "Zr", "Zr", "Zr", "Zr", "Zr", "Zr", "O", "O", "O", "O", "O", "O", "O", "O", "O", "O", "O", "O", "O", "O", "O", "O", "O", "O", "Zr", "Zr", "Zr", "Zr", "Zr", "Zr", "O", "O", "O", "O", "O", "O", "Zr", "Zr", "Zr", "Zr", "Zr", "Zr", "O", "O", "O", "O", "O", "O", "O", "O", "O", "Zn", "Zn", "Zn", "Zn", "Zn", "Zn", "Zn", "Zn", "Zn", "Zn", "Zn", "Zn", "Zn", "Zn", "Zn", "Zn", "Zn", "Zn", "Zn", "Zn", "Zn", "Zn", "Zn", "Zn", "Zn", "Zn", "Zn", "Zn", "Zn", "Zn", "Zn", "Zn", "Zn", "Zn", "Zn", "Zn", "Zn", "Zn", "Zn", "Zn", "Zn", "Zn", "Zn", "Zn", "Zn", "Zn", "Zn", "Zn", "Zn", "Zn", "Zn", "Zn", "Zn", "Zn", "Zn", "Zn", "Zn", "Zn", "Zn", "Zn", "Zn", "Zn", "Zn", "Zn", "Zn", "Zn", "Zn", "Zn"], "positions_angstrom": [[-2.486, -8.962, 5.5], [-2.486, -3.877, 5.5], [-2.486, -14.046, 5.5], [-6.895, -6.737, 5.522], [-6.895, -1.652, 5.522], [-6.895, -11.821, 5.522], [-2.376, -6.33, 5.686], [-2.376, -1.245, 5.686], [-2.376, -11.414, 5.686], [-4.077, -10.152, 5.941], [-4.077, -5.068, 5.941], [-4.077, -15.236, 5.941], [-0.707, -10.244, 5.969], [-0.707, -5.159, 5.969], [-0.707, -0.075, 5.969], [-5.995, -9.323, 6.035], [-5.995, -4.239, 6.035], [-5.995, -14.407, 6.035], [-4.48, -6.889, 6.818], [-4.48, -1.805, 6.818], [-4.48, -11.974, 6.818], [-2.503, -7.635, 7.251], [-2.503, -2.55, 7.251], [-2.503, -12.719, 7.251], [-6.332, -7.603, 7.267], [-6.332, -2.519, 7.267], [-6.332, -12.688, 7.267], [-0.806, -8.898, 7.598], [-0.806, -3.813, 7.598], [-0.806, -13.982, 7.598], [-3.681, -9.427, 7.717], [-3.681, -4.342, 7.717], [-3.681, -14.511, 7.717], [-0.748, -6.336, 7.718], [-0.748, -1.252, 7.718], [-0.748, -11.421, 7.718], [-5.965, -8.905, 9.092], [-5.965, -3.821, 9.092], [-5.965, -13.99, 9.092], [-3.103, -6.914, 9.13], [-3.103, -1.83, 9.13], [-3.103, -11.998, 9.13], [-5.863, -6.356, 9.201], [-5.863, -1.271, 9.201], [-5.863, -11.44, 9.201], [-0.378, -10.147, 9.422], [-0.378, -5.062, 9.422], [-0.378, -15.231, 9.422], [-4.197, -10.186, 9.591], [-4.197, -5.102, 9.591], [-4.197, -0.018, 9.591], [-2.206, -9.458, 10.001], [-2.206, -4.374, 10.001], [-2.206, -14.542, 10.001], [-0.68, -6.905, 10.498], [-0.684, -1.816, 10.5], [-0.696, -11.993, 10.49], [-6.022, -7.632, 10.89], [-6.02, -2.549, 10.886], [-6.033, -12.71, 10.889], [-2.506, -7.618, 11.035], [-2.518, -2.537, 11.03], [-2.527, -12.708, 11.033], [-4.361, -8.914, 11.281], [-4.363, -3.827, 11.267], [-4.377, -14.001, 11.279], [-7.111, -9.451, 11.354], [-7.094, -4.36, 11.344], [-7.117, -14.518, 11.343], [-4.228, -6.374, 11.375], [-4.247, -1.288, 11.371], [-4.264, -11.461, 11.371], [-2.183, -8.887, 12.756], [-2.193, -3.811, 12.729], [-2.231, -13.981, 12.777], [-6.517, -6.901, 12.793], [-6.53, -1.785, 12.789], [-6.592, -11.992, 12.802], [-2.051, -6.372, 12.874], [-2.092, -1.279, 12.849], [-2.111, -11.451, 12.855], [-3.895, -10.165, 13.087], [-3.87, -5.104, 13.103], [-3.917, -15.277, 13.096], [-0.414, -10.184, 13.182], [-0.367, -5.108, 13.162], [-0.41, -0.028, 13.138], [-5.71, -9.488, 13.719], [-5.651, -4.361, 13.725], [-5.722, -14.541, 13.742], [-4.183, -6.908, 14.295], [-4.193, -1.824, 14.292], [-4.246, -11.99, 14.291], [-2.199, -7.666, 14.56], [-2.214, -2.613, 14.524], [-2.286, -12.741, 14.544], [-6.075, -7.67, 14.638], [-6.104, -2.56, 14.636], [-6.143, -12.731, 14.644], [-0.531, -8.884, 14.787], [-0.502, -3.76, 14.677], [-0.604, -14.005, 14.798], [-3.199, -9.474, 14.931], [-3.119, -4.428, 14.951], [-3.244, -14.573, 15.0], [-0.413, -6.391, 14.978], [-0.498, -1.296, 14.949], [-0.56, -11.524, 14.975], [-10.746, -9.647, 16.84], [-7.861, -8.889, 17.208], [-12.729, -8.035, 17.583], [-10.514, -12.214, 17.538], [-8.056, -11.594, 17.051], [-12.917, -10.809, 17.539], [-11.36, -14.651, 16.746], [-8.146, -15.206, 16.441], [-13.45, -13.435, 17.573], [-11.69, -18.018, 17.505], [-9.158, -17.472, 17.569], [-13.405, -16.15, 17.632], [-12.396, -20.707, 17.532], [-9.981, -19.936, 16.862], [-6.877, -18.798, 17.538], [-10.019, -22.445, 17.565], [-7.594, -21.402, 17.011], [-11.383, -11.103, 19.736], [-8.921, -10.242, 19.188], [-13.63, -9.329, 19.708], [-11.631, -13.852, 19.534], [-9.142, -12.867, 19.71], [-13.967, -11.993, 19.715], [-11.948, -16.479, 19.708], [-9.495, -15.216, 18.703], [-7.027, -14.686, 19.692], [-12.758, -19.188, 19.779], [-10.111, -18.333, 19.781], [-7.579, -17.317, 19.678], [-13.226, -21.9, 19.778], [-10.615, -20.957, 19.639], [-8.082, -20.13, 19.418], [-10.987, -8.447, 19.657], [-8.438, -22.804, 19.689], [-10.413, -9.908, 21.9], [-7.833, -9.011, 21.9], [-12.562, -8.113, 21.9], [-10.842, -12.6, 21.9], [-8.263, -11.702, 21.9], [-12.992, -10.805, 21.9], [-11.272, -15.291, 21.9], [-8.693, -14.394, 21.9], [-13.422, -13.497, 21.9], [-11.702, -17.983, 21.9], [-9.123, -17.086, 21.9], [-13.852, -16.189, 21.9], [-12.132, -20.675, 21.9], [-9.553, -19.777, 21.9], [-6.974, -18.88, 21.9], [-9.983, -22.469, 21.9], [-7.404, -21.572, 21.9], [-11.416, -11.104, 24.271], [-8.836, -10.207, 24.271], [-13.565, -9.31, 24.271], [-11.845, -13.796, 24.271], [-9.266, -12.899, 24.271], [-13.995, -12.001, 24.271], [-12.275, -16.488, 24.271], [-9.696, -15.59, 24.271], [-7.117, -14.693, 24.271], [-12.705, -19.179, 24.271], [-10.126, -18.282, 24.271], [-7.547, -17.385, 24.271], [-13.135, -21.871, 24.271], [-10.556, -20.974, 24.271], [-7.977, -20.076, 24.271], [-10.986, -8.412, 24.271], [-8.406, -22.768, 24.271]]}, "structure_relaxed_by_DFT": {"cell_angstrom": [[-7.308, 0.0, 0.0], [0.0, -15.253, 0.0], [0.0, 0.0, 29.771]], "elements": ["O", "O", "O", "O", "O", "O", "O", "O", "O", "Zr", "Zr", "Zr", "Zr", "Zr", "Zr", "O", "O", "O", "O", "O", "O", "Zr", "Zr", "Zr", "Zr", "Zr", "Zr", "O", "O", "O", "O", "O", "O", "O", "O", "O", "O", "O", "O", "O", "O", "O", "O", "O", "O", "Zr", "Zr", "Zr", "Zr", "Zr", "Zr", "O", "O", "O", "O", "O", "O", "Zr", "Zr", "Zr", "Zr", "Zr", "Zr", "O", "O", "O", "O", "O", "O", "O", "O", "O", "O", "O", "O", "O", "O", "O", "O", "O", "O", "Zr", "Zr", "Zr", "Zr", "Zr", "Zr", "O", "O", "O", "O", "O", "O", "Zr", "Zr", "Zr", "Zr", "Zr", "Zr", "O", "O", "O", "O", "O", "O", "O", "O", "O", "Zn", "Zn", "Zn", "Zn", "Zn", "Zn", "Zn", "Zn", "Zn", "Zn", "Zn", "Zn", "Zn", "Zn", "Zn", "Zn", "Zn", "Zn", "Zn", "Zn", "Zn", "Zn", "Zn", "Zn", "Zn", "Zn", "Zn", "Zn", "Zn", "Zn", "Zn", "Zn", "Zn", "Zn", "Zn", "Zn", "Zn", "Zn", "Zn", "Zn", "Zn", "Zn", "Zn", "Zn", "Zn", "Zn", "Zn", "Zn", "Zn", "Zn", "Zn", "Zn", "Zn", "Zn", "Zn", "Zn", "Zn", "Zn", "Zn", "Zn", "Zn", "Zn", "Zn", "Zn", "Zn", "Zn", "Zn", "Zn"], "positions_angstrom": [[-2.486, -8.962, 5.5], [-2.486, -3.877, 5.5], [-2.486, -14.046, 5.5], [-6.895, -6.737, 5.522], [-6.895, -1.652, 5.522], [-6.895, -11.821, 5.522], [-2.376, -6.33, 5.686], [-2.376, -1.245, 5.686], [-2.376, -11.414, 5.686], [-4.077, -10.152, 5.941], [-4.077, -5.068, 5.941], [-4.077, -15.236, 5.941], [-0.707, -10.244, 5.969], [-0.707, -5.159, 5.969], [-0.707, -0.075, 5.969], [-5.995, -9.323, 6.035], [-5.995, -4.239, 6.035], [-5.995, -14.407, 6.035], [-4.48, -6.889, 6.818], [-4.48, -1.805, 6.818], [-4.48, -11.974, 6.818], [-2.503, -7.635, 7.251], [-2.503, -2.55, 7.251], [-2.503, -12.719, 7.251], [-6.332, -7.603, 7.267], [-6.332, -2.519, 7.267], [-6.332, -12.688, 7.267], [-0.806, -8.898, 7.598], [-0.806, -3.813, 7.598], [-0.806, -13.982, 7.598], [-3.681, -9.427, 7.717], [-3.681, -4.342, 7.717], [-3.681, -14.511, 7.717], [-0.748, -6.336, 7.718], [-0.748, -1.252, 7.718], [-0.748, -11.421, 7.718], [-5.965, -8.905, 9.092], [-5.965, -3.821, 9.092], [-5.965, -13.99, 9.092], [-3.103, -6.914, 9.13], [-3.103, -1.83, 9.13], [-3.103, -11.998, 9.13], [-5.863, -6.356, 9.201], [-5.863, -1.271, 9.201], [-5.863, -11.44, 9.201], [-0.378, -10.147, 9.422], [-0.378, -5.062, 9.422], [-0.378, -15.231, 9.422], [-4.197, -10.186, 9.591], [-4.197, -5.102, 9.591], [-4.197, -0.018, 9.591], [-2.206, -9.458, 10.001], [-2.206, -4.374, 10.001], [-2.206, -14.542, 10.001], [-0.683, -6.911, 10.477], [-0.684, -1.824, 10.476], [-0.696, -11.996, 10.474], [-6.023, -7.629, 10.896], [-6.018, -2.548, 10.888], [-6.035, -12.709, 10.894], [-2.509, -7.612, 11.048], [-2.518, -2.533, 11.039], [-2.527, -12.702, 11.042], [-4.364, -8.906, 11.266], [-4.358, -3.819, 11.257], [-4.374, -13.991, 11.268], [-7.11, -9.453, 11.342], [-7.092, -4.368, 11.335], [-7.109, -14.523, 11.326], [-4.221, -6.363, 11.37], [-4.238, -1.28, 11.356], [-4.26, -11.453, 11.362], [-2.189, -8.888, 12.736], [-2.175, -3.806, 12.72], [-2.212, -13.976, 12.753], [-6.504, -6.891, 12.778], [-6.506, -1.772, 12.76], [-6.583, -11.991, 12.793], [-2.037, -6.371, 12.864], [-2.078, -1.272, 12.826], [-2.101, -11.451, 12.842], [-3.893, -10.162, 13.098], [-3.856, -5.095, 13.128], [-3.912, -15.266, 13.111], [-0.416, -10.185, 13.183], [-0.36, -5.104, 13.174], [-0.409, -0.016, 13.142], [-5.711, -9.488, 13.705], [-5.648, -4.358, 13.71], [-5.734, -14.532, 13.723], [-4.178, -6.899, 14.264], [-4.172, -1.82, 14.259], [-4.238, -11.976, 14.26], [-2.196, -7.663, 14.549], [-2.188, -2.586, 14.511], [-2.277, -12.739, 14.53], [-6.076, -7.675, 14.619], [-6.088, -2.546, 14.607], [-6.129, -12.732, 14.633], [-0.53, -8.863, 14.733], [-0.486, -3.748, 14.677], [-0.603, -13.987, 14.798], [-3.213, -9.456, 14.924], [-3.11, -4.393, 14.954], [-3.272, -14.551, 14.958], [-0.408, -6.391, 14.976], [-0.462, -1.286, 14.904], [-0.549, -11.518, 14.987], [-10.637, -9.692, 16.88], [-7.897, -8.861, 17.403], [-12.694, -8.003, 17.534], [-10.739, -12.323, 17.439], [-8.318, -11.404, 17.089], [-13.005, -10.708, 17.454], [-10.934, -15.06, 16.872], [-8.098, -15.147, 16.477], [-13.196, -13.424, 17.517], [-11.815, -18.015, 17.475], [-9.328, -17.167, 17.53], [-13.381, -16.083, 17.523], [-12.411, -20.636, 17.462], [-9.93, -19.82, 16.911], [-7.112, -18.817, 17.481], [-10.069, -22.387, 17.515], [-7.642, -21.369, 17.037], [-11.445, -11.028, 19.641], [-8.912, -10.162, 19.51], [-13.633, -9.255, 19.676], [-11.663, -13.797, 19.563], [-9.186, -12.847, 19.561], [-14.026, -11.953, 19.591], [-12.186, -16.453, 19.711], [-9.588, -15.447, 19.475], [-7.056, -14.611, 19.571], [-12.786, -19.13, 19.709], [-10.171, -18.248, 19.689], [-7.567, -17.265, 19.574], [-13.221, -21.818, 19.702], [-10.632, -20.872, 19.584], [-8.057, -20.044, 19.597], [-11.026, -8.366, 19.614], [-8.443, -22.7, 19.632], [-10.43, -9.842, 21.841], [-7.85, -8.944, 21.841], [-12.579, -8.047, 21.841], [-10.859, -12.534, 21.841], [-8.28, -11.636, 21.841], [-13.009, -10.739, 21.841], [-11.289, -15.225, 21.841], [-8.71, -14.328, 21.841], [-13.438, -13.431, 21.841], [-11.719, -17.917, 21.841], [-9.14, -17.02, 21.841], [-13.868, -16.122, 21.841], [-12.149, -20.609, 21.841], [-9.57, -19.711, 21.841], [-6.991, -18.814, 21.841], [-10.0, -22.403, 21.841], [-7.42, -21.506, 21.841], [-11.432, -11.038, 24.212], [-8.853, -10.141, 24.212], [-13.582, -9.244, 24.212], [-11.862, -13.73, 24.212], [-9.283, -12.832, 24.212], [-14.012, -11.935, 24.212], [-12.292, -16.421, 24.212], [-9.713, -15.524, 24.212], [-7.134, -14.627, 24.212], [-12.722, -19.113, 24.212], [-10.143, -18.216, 24.212], [-7.564, -17.319, 24.212], [-13.152, -21.805, 24.212], [-10.573, -20.908, 24.212], [-7.994, -20.01, 24.212], [-11.003, -8.346, 24.212], [-8.423, -22.702, 24.212]]}, "notes_on_the_results": {"warnings": ["To fit the cell, the film's area is enlarged by over 5%. The metal's surface energy is that strained film's. The comparison with measurements used unstrained ones, so it doesn't test this one.", "The work to part, the contact angle and any cap on the work of adhesion are the strained film's too. A thick film or a drop would shed the strain, and its values would need a less strained cell."]}, "run_times": ["search of a film's placings with PET-MAD (176 atoms): 219 s on 16 vCPUs (AMD EPYC).", "r²SCAN+rVV10 relaxation of a slab, 5 runs (68 to 176 atoms): 45 to 1,187 s each on 16 vCPUs (AMD EPYC, Intel Xeon).", "r²SCAN+rVV10 levels of a slab (176 atoms): 192 s on 16 vCPUs (AMD EPYC).", "r²SCAN+rVV10 relaxation of a metal's crystal and slab, 4 runs (2 to 8 atoms): 11 to 37 s each on 16 vCPUs (AMD EPYC, Intel Xeon)."]}